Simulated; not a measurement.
{"formula": "ScB2", "space_group": "P6/mmm", "property": "relaxed structure and ground state", "method": {"name": "r²SCAN+rVV10", "program": "dft", "in_general": "The crystal is relaxed with density functional theory in a plane-wave PAW code, using r²SCAN+rVV10, with spin. That is r²SCAN, a meta-GGA functional, with the nonlocal rVV10 term for dispersion forces. DFT starts from a learned potential's guess (PET-MAD or PET-OMat) where that lies near the starting structure, and from the starting structure too where the guess goes far. A few collinear magnetic orders are tried wherever a moment survives, and the relaxation keeps the starting symmetry unless such an order lowers it. All this is at 0 K, for perfectly ordered crystals, without zero-point energy, spin–orbit coupling or a Hubbard U."}, "structure": {"cell": {"a": 3.139, "c": 3.519}, "sites": [["Sc", "1a", 0, 0, 0], ["B", "2d", "1/3", "2/3", 0.5]], "relaxed_in": "r²SCAN+rVV10", "starting_structure": "a measured one from the Crystallography Open Database", "before_relaxation": {"space_group": "P6/mmm", "cell": {"a": 3.15, "c": 3.52}, "sites": [["Sc", "1a", 0, 0, 0], ["B", "2d", "1/3", "2/3", 0.5]]}}, "values": {"volume_Å3_per_atom": 10.01, "density_g_per_cm3": 3.68, "formation_energy_eV_per_atom": -0.922, "cohesive_energy_eV_per_atom": 6.53, "band_gap_eV": 0.0, "magnetic_order": "none"}, "measured": ["Measured at an unlisted temperature: a = 3.150 Å and c = 3.520 Å (Inorganic Materials (USSR) 3, 1304, 1967; COD 1510831). The relaxed volume is 0.7% smaller."], "notes_on_the_results": {"notes": ["Relaxed ScB₂: space group P6/mmm, 3 atoms in the primitive cell, 10.01 Å³ per atom, 3.68 g/cm³", "Neighbours: Sc has 12 B at 2.53 Å and 8 Sc (6 at 3.14 and 2 at 3.52 Å). B has 3 B at 1.81 Å and 6 Sc at 2.53 Å.", "Formation energy: −0.922 eV per atom, from hcp Sc (space group P6_3/mmc, ferromagnetic in r²SCAN+rVV10, unlike the real metal; the moments lower it by about 40 meV per atom) and α-rhombohedral B (space group R-3m).", "Cohesive energy: 6.53 eV per atom, from free atoms. The elements' own are Sc 4.21, B 6.30. The calculated values leave out spin–orbit coupling.", "Magnetism: no moments. No lower state came from starting with parallel spins.", "Band gap (r²SCAN+rVV10): none, so it is a metal. The density of states at the Fermi level, averaged over about 0.1 eV, is 0.28 per eV per atom."]}, "run_times": {"this_calculation": ["r²SCAN+rVV10 single point, 4 runs (3 atoms): from 1 s (1,210 k-points, light settings) to 4 s (448 k-points, spin-polarised) on 4 vCPUs, summing to 10 s.", "r²SCAN+rVV10 relaxation (3 atoms, 1,584 k-points, 6 steps): 11 s on 4 vCPUs (Intel Xeon).", "r²SCAN+rVV10 relaxation (3 atoms, 8,379 k-points, 5 steps): 11 s on 16 vCPUs (AMD EPYC).", "r²SCAN+rVV10 single point with band energies (3 atoms, 1,617 k-points, bands at 500 k-points): 3 s on 4 vCPUs (AMD EPYC).", "Together these used 4.5 vCPU-minutes."]}}